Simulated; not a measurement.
{"formula": "Y5RhIn2", "space_group": "Pbam", "property": "electric field gradients and quadrupole couplings", "method": {"name": "r²SCAN", "program": "dft", "known_error": "In our tests on 74 crystals, 83 quadrupole couplings of various elements lay typically 10% from the measured ones, and within 25% four times in five, though small ones can be far off."}, "notes": ["The gradients are for atoms at rest. Vzz is the tensor's principal value of largest size. A coupling is the size of eQVzz/h, for the isotope's tabulated quadrupole moment Q (Stone, IAEA, INDC(NDS)-0833, 2021). A site's number counts its element's sites in the structure's order.", "Spin–orbit coupling is left out, which can move the gradients at and beside In. In our tests it moved some heavy elements' by next to nothing, and Bi's in Bi₂Se₃ by over half."], "caution": "Some of these results are doubtful; see the notes after them.", "structure": {"cell": {"a": 7.413, "b": 12.349, "c": 4.762}, "sites": [["Y", "2a", 0, 0, 0], ["Y", "4g", 0.1298, 0.2937, 0], ["Y", "4h", 0.183, 0.5779, 0.5], ["Rh", "2c", 0, 0.5, 0], ["In", "4h", 0.0889, 0.8349, 0.5]], "relaxed_in": "r²SCAN", "starting_structure": "a calculated one from the Alexandria database"}, "values": {"sites": {"Y1": {"Vzz_1e21_V_per_m2": 6.08, "asymmetry": 0.66}, "Y2": {"Vzz_1e21_V_per_m2": -4.2, "asymmetry": 0.61}, "Y3": {"Vzz_1e21_V_per_m2": 5.35, "asymmetry": 0.16}, "Rh": {"Vzz_1e21_V_per_m2": -14.0, "asymmetry": 0.67}, "In": {"Vzz_1e21_V_per_m2": 11.6, "asymmetry": 0.12, "Vzz_axis": "at 46° to its shortest bond (to Y)", "isotope": "115In", "quadrupole_coupling_size_MHz": 217, "highest_NQR_line_MHz": 36.1}}}, "ground_state": {"method": "r²SCAN", "program": "dft", "energy_above_hull_meV_per_atom": 36, "magnetic_order": "none"}, "notes_on_the_results": {"notes": ["Among the atoms of In, Vzz lies along 2 different directions.", "By Löwdin's projections, In's p orbital along the axis of Vzz holds 0.85 electrons, and the two across it 0.96 each on average. These counts move charge from anions to cations, so they compare only between sites with like neighbours, and to about 0.03 electron. In our tests an imbalance of under 0.2 electron followed the gradient poorly.", "At Y1, Y2, Y3 and Rh, a coarser mesh of k-points may change the gradient by up to a quarter, or by 0.04 × 10²¹ V/m² where it is small."]}, "run_times": {"this_property": ["r²SCAN single point with electric field gradients, 2 runs (16 atoms): 27 s (448 k-points) and 27 s (210 k-points) on 16 vCPUs (Intel Xeon).", "r²SCAN single point (16 atoms, 210 k-points): 24 s on 16 vCPUs (Intel Xeon).", "Together these used 21 vCPU-minutes."]}}